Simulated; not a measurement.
{"material": "amorphous W₄₀Pb₂₂Te₃₈ oxide", "nominal_atomic_percent": {"O": 68.55, "Pb": 6.92, "Te": 11.95, "W": 12.58}, "how_its_cells_were_made": "The learned potential PET-MAD-S 1.6 cooled 6 melts of about 101 atoms (starting temperature 3700 to 4200 K) at 82 to 92 K/ps, with its pressure corrected to DFT's, to 45% of their starting temperature, and then to 300 K in a few ps. VASP, in r²SCAN+rVV10 without spin, then relaxed each glass's atoms and volume at 0 K. Springs kept the hot anions from pairing. So fast a quench leaves more disorder than a real glass has, and the composition may really crystallise or unmix.", "cell": "Number 2 of 6. One cell's values scatter about the glass's.", "atoms_in_the_cell": {"O": 67, "Pb": 7, "Te": 12, "W": 12}, "structure": {"method": "A learned potential's quench, last relaxed in r²SCAN+rVV10 by our DFT code.", "cubic_cell_side_angstrom": 11.898, "positions_angstrom": {"O": [[10.84, 8.54, 10.16], [6.5, 5.9, 10.35], [5.72, 4.04, 6.68], [3.95, 2.37, 4.65], [8.46, 5.58, 0.15], [5.55, 7.65, 8.54], [11.38, 1.9, 4.4], [0.53, 11.39, 4.08], [2.05, 1.46, 3.17], [1.34, 11.3, 1.42], [6.69, 4.72, 3.81], [5.16, 10.38, 5.13], [3.83, 1.37, 9.42], [8.82, 5.38, 7.26], [3.4, 4.68, 5.18], [6.49, 2.17, 9.01], [11.01, 4.3, 11.59], [4.41, 1.57, 6.94], [8.04, 7.38, 3.43], [10.15, 3.0, 6.35], [1.77, 3.26, 11.22], [2.31, 9.82, 6.5], [5.07, 7.06, 3.32], [9.49, 7.38, 5.62], [7.22, 9.63, 11.49], [1.14, 5.32, 1.34], [6.5, 0.06, 7.12], [0.25, 2.55, 1.72], [1.48, 2.72, 6.0], [0.14, 0.3, 6.63], [9.62, 0.7, 9.0], [1.61, 9.31, 9.37], [0.98, 6.66, 10.45], [7.59, 11.89, 1.17], [11.73, 8.39, 4.5], [10.91, 0.21, 1.9], [4.81, 3.9, 10.64], [8.86, 8.07, 0.78], [9.49, 3.52, 9.15], [2.31, 7.4, 5.2], [11.88, 2.42, 8.28], [4.13, 11.26, 2.39], [7.71, 9.3, 5.91], [11.85, 11.28, 10.96], [0.05, 9.05, 0.97], [5.71, 11.47, 9.62], [2.92, 7.17, 7.8], [3.52, 11.1, 11.59], [2.36, 9.59, 3.42], [3.19, 4.05, 7.77], [9.54, 8.91, 7.83], [9.05, 1.92, 11.49], [6.53, 6.83, 5.75], [3.89, 6.85, 10.61], [3.84, 3.61, 2.27], [4.3, 9.9, 8.1], [6.19, 7.29, 0.73], [0.1, 7.28, 7.78], [9.62, 10.49, 0.38], [6.3, 1.88, 11.81], [8.38, 7.69, 9.98], [9.7, 9.47, 3.09], [10.59, 6.72, 2.78], [3.27, 8.7, 1.05], [7.48, 11.77, 4.44], [6.17, 4.36, 1.03], [7.15, 9.6, 8.66]], "Pb": [[3.67, 2.03, 11.61], [3.06, 11.54, 4.62], [4.0, 6.42, 0.97], [11.08, 6.78, 0.38], [1.52, 5.64, 6.75], [6.01, 2.82, 2.68], [1.92, 11.23, 8.3]], "Te": [[4.81, 6.01, 9.28], [8.65, 3.58, 7.41], [10.48, 2.01, 9.92], [8.98, 9.46, 9.56], [7.67, 0.66, 11.28], [3.63, 8.49, 6.64], [5.45, 9.42, 9.56], [6.62, 3.89, 11.19], [2.65, 3.39, 3.68], [1.5, 7.98, 3.62], [8.0, 9.92, 1.29], [8.19, 7.67, 6.98]], "W": [[6.56, 6.48, 4.0], [7.66, 7.07, 11.67], [11.83, 2.03, 6.52], [0.59, 3.84, 0.52], [9.97, 7.93, 3.87], [4.13, 3.41, 6.42], [0.47, 7.94, 9.37], [3.04, 10.46, 1.24], [11.48, 10.74, 0.66], [5.33, 0.99, 8.51], [0.25, 0.91, 3.14], [6.75, 10.86, 5.7]]}}, "density": {"method": "The volume that VASP's r²SCAN+rVV10 gave after the learned potential's quench.", "known_error": "It was 4% from the measured density (root mean square) in 45 oxide glasses and dense films.", "g_per_cm3": 6.17}, "thermal_conductivity": {"method": "Calculated by the harmonic theory of Allen and Feldman, in r²SCAN+rVV10 without spin, by our plane-wave PAW DFT code. That relaxed the cell's atoms again at its volume, to 0.003 eV/Å, and found its force constants by perturbation theory, at 500 eV and Γ. They were interpolated to 4×4×4 wavevectors, with the long-ranged forces of the Born charges. A mode's diffusivity sums its couplings to the others by the heat flux, and we gave that sum's delta function a Gaussian's standard deviation of 0.93 meV, which is four spacings of the lower half of the modes. The modes have Bose–Einstein statistics, and the structure is frozen at every temperature. Anharmonicity, the long free paths of sound waves, any electrons' heat and a film's interfaces are left out.", "known_error": "It usually reads low, and it failed its check on films. For about 55 bulk oxide glasses at room temperature, it gave a median 0.8 of the measured value, and 0.65 to 1.1 for eight in ten. About a quarter of those were measured as diffusivities, which we multiplied by our own heat capacities. For 19 oxide and nitride films the median was 0.8 too, but that range was 0.5 to 1.6, and it predicted the changes between one laboratory's films no better than assuming none. In–Zn and In–Ga–Zn oxides read 0.45 to 0.75, and no oxide of Hf or Zr could be checked. Other temperatures are nearly unchecked, and the cold values can be much lower still, as Si₃N₄'s was at 100 K.", "at_300_k_w_per_m_k": 0.373, "along_x_y_and_z_at_300_k_w_per_m_k": [0.358, 0.395, 0.367], "by_temperature_w_per_m_k": {"100 K": 0.229, "150 K": 0.285, "200 K": 0.324, "250 K": 0.352, "300 K": 0.373, "400 K": 0.402, "500 K": 0.419, "600 K": 0.43}}, "dielectric_response": {"method": "Perturbation theory in r²SCAN+rVV10 by our DFT code, on a shifted 2×2×2 mesh, with the ions' part from the harmonic modes at Γ. One soft mode can dominate that part in a cell.", "known_error": "These weren't themselves checked against measurements. In 356 oxide cells both constants were a median 2% above those of a method in VASP, whose static constant erred by about 25% against measured oxides. That one was 1.6 to 1.8 times too high for five of nine films with much La or Zr, and only 0.4 to 0.6 of the four highest measured constants, those of Nb₂O₅, SrTa₂O₆, LaLuO₃ and a bismuth borate.", "electronic_dielectric_constant": 3.9, "static_dielectric_constant": 17.4, "mean_born_charges_e": {"O": -1.99, "Pb": 3.29, "Te": 4.27, "W": 4.93}}, "run_times": ["r²SCAN+rVV10 relaxation, perturbation theory with a field and Allen–Feldman sums in our DFT code (98 atoms): 725 s on 16 vCPUs (AMD EPYC)."]}